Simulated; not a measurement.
{"formula": "LaCoRhP2", "space_group": "I-4m2", "property": "altermagnetism and spin splitting", "method": {"name": "r²SCAN", "program": "dft", "known_error": "Its classing of a given order agreed with a second analysis for all 137 antiferromagnets in our tests, so it is as sure as the calculated order and structure."}, "notes": ["In the calculated order, spins are opposed in all of the Co–Co pairs at 3.91 Å and in none at 5.53 Å. The real crystal's pattern can be another.", "The remaining notes are on the crystal's structure and ground state.", "r²SCAN puts the magnetic metals Cr, Fe and Co too low in energy beside many of their compounds, so one that has been made can seem unstable, most of all where that element is among its competing phases.", "r²SCAN can give a metal moments that are too large, or that the real one lacks, and can choose the wrong order."], "structure": {"cell": {"a": 3.907, "c": 11.217}, "sites": [["La", "2a", 0, 0, 0], ["Co", "2c", 0, 0.5, 0.25], ["Rh", "2d", 0, 0.5, 0.75], ["P", "4e", 0, 0, 0.357]], "relaxed_in": "r²SCAN", "starting_structure": "a calculated one from the Alexandria database"}, "values": {"is_altermagnet": false, "largest_spin_moment_within_a_sphere_μB": 1.25}, "ground_state": {"method": "r²SCAN", "program": "dft", "energy_above_hull_meV_per_atom": 43, "magnetic_order": "antiferromagnetic"}, "notes_on_the_results": {"notes": ["It isn't an altermagnet, since a translation takes one spin's atoms to the other's, which makes the two spins' bands the same at every k-point. None of the orders that were searched is one."]}}